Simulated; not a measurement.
{"formula": "Cs2Li2TeSe", "space_group": "P4mm", "property": "effective masses", "method": {"name": "r²SCAN+rVV10 without spin–orbit coupling or phonons, as the bare bands' conductivity masses, averaged over each edge's carriers at 300 K", "program": "The DFT code and BoltzTraP2 26.3.1", "known_error": "In our tests against HSE06 with spin–orbit coupling, r²SCAN's mean masses were 8% off for the electrons of 12 semiconductors and 13% off for the holes of nine, which were mostly too light."}, "notes": ["A carrier's mass is the harmonic mean over directions.", "The distance to the next band is the least at one k-point, among the states within 0.1 eV of the edge.", "Spin–orbit coupling on its heavy atoms can change the masses markedly.", "Spin–orbit coupling splits a degenerate valence top, and can make the holes' density-of-states mass lighter.", "Values are capped at 50 mₑ. A heavier mass is only rough, and the interpolation's noise can make it far too light.", "The remaining notes are on the crystal's structure and ground state.", "The gap in r²SCAN+rVV10 is typically 20 to 30% too narrow, by our tests.", "With spin–orbit coupling a gap in r²SCAN+rVV10 is usually too narrow, so it needn't be nearer the real one than the gap without."], "structure": {"cell": {"a": 4.82, "c": 8.09}, "sites": [["Cs", "1a", 0, 0, 0], ["Cs", "1b", 0.5, 0.5, 0.3052], ["Li", "2c", 0.5, 0, 0.6739], ["Te", "1a", 0, 0, 0.49], ["Se", "1b", 0.5, 0.5, 0.8344]], "relaxed_in": "r²SCAN+rVV10", "starting_structure": "a calculated one from the Open Quantum Materials Database"}, "values": {"electron_mass_mₑ": 0.71, "electron_masses_by_direction_mₑ": {"in the ab plane": 0.48, "along c": "over 50"}, "electron_density_of_states_mass_mₑ": 1.6, "effective_density_of_conduction_states_at_300_K_per_cm3": 5.2e+19, "conduction_bottom_at": "Γ", "distance_to_the_next_conduction_band_eV": 0.35, "hole_mass_mₑ": 1.2, "hole_masses_by_direction_mₑ": {"in the ab plane": 0.87, "along c": 4.2}, "hole_density_of_states_mass_mₑ": 2.2, "effective_density_of_valence_states_at_300_K_per_cm3": 8.1e+19, "valence_top_at": "Z", "distance_to_the_next_valence_band_eV": 0.0}, "ground_state": {"method": "r²SCAN+rVV10", "program": "dft", "energy_above_hull_meV_per_atom": 14, "magnetic_order": "none"}, "notes_on_the_results": {"notes": ["The conduction band comes within 0.02 eV of its bottom at Z too.", "Electrons, whose edge lies at Γ: 0.48 mₑ in the ab plane and 91 along c, with a harmonic mean of 0.71. Their band comes within 0.02 eV of that edge at Z, where the gap counts as direct. Their density-of-states mass, with all bands and valleys, is 1.63 mₑ. At the edge's own wavevector, the next band lies 0.35 eV higher. Among the states within 0.1 eV of the edge, that vertical distance is no smaller.", "Two bands meet at the valence top, to within 5 meV."]}, "run_times": {"this_property": ["r²SCAN+rVV10 single point with band energies, 3 runs (6 atoms, 75 k-points): from 9 s (bands at 1 k-point) to 14 s (bands at 65 k-points) on 4 vCPUs (Intel Xeon), summing to 37 s.", "r²SCAN+rVV10 single point with band energies, 4 runs (6 atoms, 75 k-points): from 6 s (bands at 139 k-points) to 14 s (bands at 320 k-points) on 16 vCPUs (Intel Xeon), summing to 45 s.", "BoltzTraP2, band interpolation and Boltzmann transport (6 atoms, 5 bands, 436 irreducible k-points): 12 s on 4 vCPUs (AMD EPYC).", "Together these used 15 vCPU-minutes."]}}